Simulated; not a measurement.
{"formula": "MgCrB4", "space_group": "I-4m2", "property": "plasma frequency and Fermi velocity", "method": {"name": "r²SCAN", "program": "The DFT code and BoltzTraP2 26.3.1", "known_error": "In our tests on 28 metals, its plasma frequencies missed the measured ones by 13% in the median and were mostly too high, most of all in the magnets Fe and FeSn, at 1.7 and 2.6 times the measured."}, "notes": ["BoltzTraP2 interpolated the bands from 614 irreducible k-points. The sums over the Fermi surface are at 300 K, without spin–orbit coupling, averaged over magnetic domains. The plasma frequency is Drude's, unscreened. All electrons are taken to have one mean free path λ, which isn't calculated. Correlations that make electrons heavier are left out.", "These are the figures of the magnetic order that is given, and can change much with that order.", "The remaining notes are on the crystal's structure and ground state.", "r²SCAN puts the magnetic metals Cr, Fe and Co too low in energy beside many of their compounds, so one that has been made can seem unstable, most of all where that element is among its competing phases.", "r²SCAN can give a metal moments that are too large, or that the real one lacks, and can choose the wrong order."], "caution": "The crystal's structure or ground state is in some doubt; see the notes after the results.", "values": {"plasma_frequency_eV": 3.54, "rms_fermi_velocity_1e5_m_per_s": 4.34, "resistivity_times_mean_free_path_1e-16_ohm_m2": 18.0, "lowest_plasma_frequency_eV": 1.45, "highest_plasma_frequency_eV": 4.21, "resistivity_times_mean_free_path_along_best_axis_1e-16_ohm_m2": 12.9, "resistivity_times_mean_free_path_along_worst_axis_1e-16_ohm_m2": 87.0}, "structure": {"cell": {"a": 3.076, "c": 10.462}, "sites": [["Mg", "2a", 0, 0, 0], ["Cr", "2c", 0, 0.5, 0.25], ["B", "4e", 0, 0, 0.411], ["B", "4f", 0, 0.5, 0.6691]], "relaxed_in": "r²SCAN", "starting_structure": "a calculated one from the Alexandria database"}, "ground_state": {"method": "r²SCAN", "program": "dft", "energy_above_hull_meV_per_atom": 56, "magnetic_order": "antiferromagnetic"}, "notes_on_the_results": {"notes": ["The plasma frequency is 4.21 eV in the ab plane and 1.45 along c, with a root mean square of 3.54. On their own k-mesh, these sums have 0.21 states per eV and atom at the Fermi level.", "The resistivity times λ is 12.9 × 10⁻¹⁶ Ω m² in the ab plane and 87.0 along c, with a harmonic mean of 18.0.", "The remaining notes are on the crystal's structure and ground state.", "The crystal lies 56 meV per atom above another structure of this formula, one from OQMD in space group Pbam.", "In its magnetic order, a distortion strains the crystal by up to 0.7%, which is averaged out in the structure that is given."]}, "run_times": {"this_property": ["r²SCAN single point with band energies, 3 runs (12 atoms, 1,152 k-points, spin-polarised): from 22 s (bands at 320 k-points) to 44 s (bands at 614 k-points) on 16 vCPUs, summing to 1.7 min.", "BoltzTraP2, band interpolation and Boltzmann transport, 2 runs (12 atoms, 8 bands): 5 s (239 irreducible k-points) and 7 s (614 irreducible k-points) on 4 vCPUs (Intel Xeon).", "Together these used 28 vCPU-minutes."]}}